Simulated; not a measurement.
{"formula": "Rb3SiTe3", "space_group": "C2/m", "property": "refractive index and optical absorption", "method": {"name": "r²SCAN+rVV10 by independent particles, moved to HSE06's gap, without excitons, local fields, phonons or spin–orbit coupling", "program": "dft", "known_error": "In our tests on 54 crystals with direct gaps over 1.2 eV, it missed the refractive index measured below the gap by 3% on average, while Abbe numbers were about a quarter too high, and absorption near the edge was often only half the measured."}, "notes": ["If p, d or f levels of Te form a band edge, spin–orbit coupling mixes them, which can brighten a weak or forbidden transition, though not one that parity forbids, and can shrink the spread between polarisations.", "The onsets share the error of HSE06's gap. In our tests on 150 semiconductors to which it gave 1 to 4 eV, HSE06 missed the measured gap by 0.3 eV on average, and was up to about 1 eV too narrow in ionic ones.", "Coordinates of k are in the reciprocal axes of the conventional cell.", "The remaining notes are on the crystal's structure and ground state.", "The gap in r²SCAN+rVV10 is typically 20 to 30% too narrow, by our tests."], "caution": "Some of these results are doubtful; see the notes after them.", "values": {"refractive_index_at_long_wavelengths": 2.18, "electronic_permittivity": 4.74, "refractive_index_at_589_nm": 2.34, "refractive_index_at_589_nm_by_polarisation": {"at 51° from c": 2.27, "along b": 2.37, "at 25° from a": 2.39}, "birefringence_at_long_wavelengths": 0.102, "birefringence_at_589_nm": 0.122, "abbe_number": 8.2, "onset_of_direct_absorption_at_1_per_μm_eV": 2.89, "onset_above_band_gap_eV": 0.33, "onset_of_direct_absorption_at_10_per_μm_eV": 3.2, "direct_absorption_at_589_nm_per_μm": 0, "efficiency_of_an_ideal_solar_cell_0.5_μm_thick_by_direct_absorption_percent": 5.3}, "structure": {"cell": {"a": 9.866, "b": 14.046, "c": 9.05, "beta": 116.32}, "sites": [["Rb", "4e", 0.25, 0.25, 0], ["Rb", "4h", 0, 0.1618, 0.5], ["Rb", "4i", 0.2868, 0, 0.3244], ["Si", "4i", 0.3949, 0, 0.8638], ["Te", "4i", 0.1436, 0, 0.8776], ["Te", "8j", 0.0941, 0.3535, 0.2921]], "relaxed_in": "r²SCAN+rVV10", "starting_structure": "a calculated one from the Open Quantum Materials Database"}, "ground_state": {"method": "r²SCAN+rVV10", "program": "dft", "energy_above_hull_meV_per_atom": 0, "magnetic_order": "none"}, "notes_on_the_results": {"notes": ["Every transition is moved up by 0.45 eV, which makes the least direct gap 2.83 eV, as in HSE06. The band gap in HSE06 is 2.57 eV, and without phonons nothing is absorbed between the two.", "The transition across r²SCAN+rVV10's least direct gap, at a point near k = (0.41, 0, 0.28), is weak: its Kane energy 2|p|²/m is 0.45 eV, as a mean over polarisations. The first transition at that point whose mean Kane energy is 1 eV or more lies 0.17 eV higher.", "Some polarisation reaches 1 per μm at 2.84 eV, and at 2.96 eV all of them do, a spread of 0.13 eV. The first polarisation lies at 38° from a and the last along b, 90° apart.", "Up to 10 eV, the mean ε₂, smoothed by 0.1 eV, has peaks of 4.8 at 4.1 eV, 6.9 at 5.3 eV and 7.6 at 6.0 eV.", "Sunlight (AM1.5G) offers 5.4 mA/cm² above the band gap of 2.57 eV, of which a film 500 nm thick on a mirror, with no reflection at its front, absorbs 2.6 by direct transitions. With only the radiative loss of a perfect absorber with that gap, a film's efficiency would be 5.3%.", "Spin–orbit coupling, which is left out, narrows the least direct gap by 0.15 eV, and may move the onsets by as much. The Abbe number would be lower, with the edge so near to blue light.", "The remaining notes are on the crystal's structure and ground state.", "Learned potentials relaxed some other structures of this formula and put them higher, and DFT didn't calculate them, so one may still be lower."]}, "run_times": {"this_property": ["HSE06 single point with band energies (14 atoms, 3×3×3 k-mesh, bands at 7 k-points): 25 s on 32 vCPUs (Intel Xeon).", "r²SCAN+rVV10 single point with independent-particle optics (14 atoms, 36 k-points, 18-point k-mesh for the optics, 173 bands, k·p interpolation between the k-points): 52 s on 4 vCPUs (AMD EPYC).", "r²SCAN+rVV10 single point with independent-particle optics (14 atoms, 36 k-points, 1 k-point for the optics, 31 empty bands): 29 s on 4 vCPUs (AMD EPYC).", "Together these used 19 vCPU-minutes."]}}